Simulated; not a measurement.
{"formula": "Y3VO6", "space_group": "R-3", "property": "surface energy and band edges", "of": {"face": "(1 0 -1 1)", "terminations": ["O, with Y at 0.36 Å beneath it as cut", "YO2, with V at 0.48 Å beneath it as cut"]}, "method": {"name": "r²SCAN+U (U = 1 eV on V) on a slab", "program": "dft"}, "notes": ["The cut breaks 14.3 Y–O (2.22 to 2.31 Å) and 2.4 V–O (2.08 Å) bonds per nm², for the two new faces together.", "The slab's two sides differ, so its energy and stress are their means, and any pair of numbers is in the order of the terminations.", "With a U, the d or f electrons at a face may have several states, and no other was sought.", "The slab is bare and stoichiometric. A learned potential (PET-OMat) chose its cut.", "The remaining notes are on the crystal's structure and ground state.", "In our tests on oxides, the gap in r²SCAN with a U missed measured ones by 0.5 eV on average, and was about as often too wide as too narrow.", "r²SCAN+U can choose the wrong magnetic order, or give one to a crystal that really has none."], "caution": "Some of these results are doubtful; see the notes after them.", "structure": {"cell": {"a": 9.382, "c": 10.703}, "sites": [["Y", "18f", 0.0426, 0.2679, 0.2019], ["V", "3a", 0, 0, 0], ["V", "3b", 0, 0, 0.5], ["O", "18f", 0.0278, 0.1847, 0.8849], ["O", "18f", 0.028, 0.2038, 0.4027]], "relaxed_in": "r²SCAN+U (U = 1 eV on V)", "starting_structure": "a calculated one from the Alexandria database", "slab": {"atoms": 60, "thickness_A": 19.4, "surface_cell": {"a": 6.49, "b": 6.49, "gamma": 92.6}}}, "values": {"mean_surface_energy_J_per_m2": null, "ionisation_energy_eV": null, "electron_affinity_eV": null}, "ground_state": {"method": "r²SCAN+U", "program": "dft", "energy_above_hull_meV_per_atom": 22, "magnetic_order": "ferromagnetic", "kind_of_order_is_decided_in_this_method": false}, "notes_on_the_results": {"notes": ["As cut, the slab has an electric field inside, from a polar cut or from charge that passes between its sides, and it wasn't relaxed. Another termination of this face needn't have one. Such a field tilts a slab's levels, and makes its energy depend on its thickness. So its figures are unreliable, and none is given as a value.", "The remaining notes are on the crystal's structure and ground state.", "The magnetic order is undecided, since the lowest states are too close to rank with confidence."], "on_the_method": {"known_error": "None applies, since it gives no value."}}, "run_times": {"this_property": ["The learned potential PET-OMat, first guess at the structure, which DFT may not use (20 atoms): 12 s on 4 vCPUs (AMD EPYC).", "The learned potential PET-OMat, screening and relaxations of candidate slabs, 6 runs: from 9 s (at most 96 atoms) to 7.4 min (at most 200 atoms, 3 faces) on 16 vCPUs, summing to 20 min.", "r²SCAN+U relaxation in a fixed cell, 8 runs (spin-polarised): from 40 s (20 atoms, 48 k-points, 5 steps) to 9.0 min (100 atoms, 12 k-points, cell with vacuum, 7 steps) on 16 vCPUs (AMD EPYC), summing to 31 min.", "r²SCAN+U single point, 2 runs (20 atoms, spin-polarised): 17 s (4×4×4 k-mesh) and 31 s (48 k-points) on 4 vCPUs (AMD EPYC).", "r²SCAN+U single point, 16 runs (spin-polarised): from 21 s (20 atoms, 72 k-points) to 18 min (60 atoms, 81 k-points, cell with vacuum) on 16 vCPUs (AMD EPYC), summing to 75 min.", "r²SCAN+U single point with band energies (100 atoms, 20 k-points, bands at 20 k-points, spin-polarised, cell with vacuum): 10 min on 16 vCPUs (AMD EPYC).", "r²SCAN+U single point with band energies (20 atoms, 32 k-points, bands at 1 k-point, spin-polarised): 11 s on 4 vCPUs (AMD EPYC).", "HSE06 single point with band energies, 2 runs (20 atoms, 32 k-points, bands at 1 k-point, spin-polarised): 74 to 84 s each on 16 vCPUs (AMD EPYC).", "PBEsol+U single point, 2 runs (20 atoms, 3×3×3 k-mesh, spin-polarised): 10 s each on 4 vCPUs (Intel Xeon).", "PBEsol+U search for the lowest filling of the orbitals (20 atoms, 3×3×3 k-mesh, spin-polarised, light settings): 4.1 min on 4 vCPUs (AMD EPYC 7R43).", "HSE06 single point, unfinished (60 atoms, 6 k-points, spin-polarised, cell with vacuum): 20 h on 16 vCPUs (AMD EPYC).", "Together these used 357 vCPU-hours.", "These runs were for 5 cuts of its faces together."]}}